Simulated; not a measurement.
{"formula": "Co2(SeO3)F2", "space_group": "Pnma", "property": "a calculation that gave no result", "of": {"calculation": "magnetocrystalline anisotropy", "settings": {"functional": "r2SCAN", "self-consistent": false}}, "method": {"name": "magnetocrystalline anisotropy, for the crystal as relaxed in r²SCAN+U (U = 2.3 eV on Co)", "program": "dft"}, "notes": ["The remaining notes are on the crystal's structure and ground state.", "In our tests on oxides, the gap in r²SCAN with a U missed measured ones by 0.5 eV on average, and was about as often too wide as too narrow.", "r²SCAN+U can choose the wrong magnetic order, or give one to a crystal that really has none."], "structure": {"cell": {"a": 7.299, "b": 10, "c": 5.337}, "sites": [["Co", "8d", 0.0927, 0.0651, 0.2469], ["Se", "4c", 0.3162, 0.25, 0.6476], ["O", "4c", 0.164, 0.25, 0.3964], ["O", "8d", 0.0423, 0.6204, 0.0742], ["F", "8d", 0.1584, 0.5456, 0.5739]], "relaxed_in": "r²SCAN+U (U = 2.3 eV on Co)", "starting_structure": "a measured one from the Crystallography Open Database"}, "ground_state": {"method": "r²SCAN+U", "program": "dft", "energy_above_hull_meV_per_atom": 0, "magnetic_order": "antiferromagnetic"}, "notes_on_the_results": {"notes": ["The anisotropy is not settled, since the spins' response to spin–orbit coupling comes out unstable. An unstable response may be the method's fault, or the calculated collinear order may be no minimum."]}, "run_times": {"this_calculation": ["r²SCAN single point with force-theorem magnetic anisotropy, stopped by an error, 3 runs (32 atoms, 32 k-points, spin-polarised): 2.2 to 3.7 min each on 16 vCPUs (AMD EPYC), summing to 8.1 min."]}}